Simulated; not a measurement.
{"formula": "Ba3S4I2", "space_group": "C2/c", "property": "point defect", "of": {"defect": "I vacancy"}, "method": {"name": "r²SCAN+rVV10 supercell at one k-point, searched from several starting structures in PBEsol, corrected for its size, and set against HSE06's band edges", "program": "VASP 6.6.1, with our DFT code for the band edges and the permittivity, and pydefect 0.10.1 for the correction", "known_error": "Seven anion vacancies' levels were 0.6 eV from measured ones on average; formation energies were 0.5 eV off for Schottky and Frenkel pairs, nearly all in halides, and a like calculation of neutral oxygen vacancies was 0.8 eV off."}, "notes": ["Charges from +3 to −1 were calculated, in a supercell of 54 atoms whose images lie 10.1 Å apart. There, at one mean-value k-point, away from Γ, VASP relaxed twelve defect structures with PBEsol, and then, with r²SCAN+rVV10, the best at each charge that the defect held. A relaxation stops, often at its first step in the second functional, once it is predicted to gain under 4 meV more in the first or 8 meV in the second, and that gain is counted. One that runs out of steps may have up to 50 meV left. The size correction (after Kumagai and Oba) uses a static permittivity of 8.4 to 9.7 by axis.", "The remaining notes are on the crystal's structure and ground state.", "The gap in r²SCAN+rVV10 is typically 20 to 30% too narrow, by our tests."], "caution": "Some of these results are doubtful; see the notes after them.", "structure": {"cell": {"a": 14.568, "b": 10.126, "c": 8.216, "beta": 101.91}, "sites": [["Ba", "4e", 0, 0.1776, 0.25], ["Ba", "8f", 0.1725, 0.4114, 0.7408], ["S", "8f", 0.0335, 0.4078, 0.9959], ["S", "8f", 0.2014, 0.2901, 0.4001], ["I", "8f", 0.1328, 0.0983, 0.9239]], "relaxed_in": "r²SCAN+rVV10", "starting_structure": "a calculated one from the Open Quantum Materials Database"}, "values": {"host_band_gap_eV": 3.25, "stable_charges": [1, -1], "transition_levels": [{"charges": "+1/-1", "above_valence_band_eV": 1.15, "below_conduction_band_eV": 2.1}], "formation_energy_with_fermi_level_at_valence_band_top_eV": {"+1": 0.37, "-1": 2.67}, "formation_energy_with_fermi_level_in_mid_gap_eV": 1.04, "growth_for_these_energies": {"chemical_potentials_from_elements_at_0_K_eV": {"I": -0.9}, "in_equilibrium_with": ["solid BaS from the Materials Project", "solid BaS₃ from the Materials Project"]}}, "ground_state": {"method": "r²SCAN+rVV10", "program": "our DFT code", "energy_above_hull_meV_per_atom": 0, "magnetic_order": "none"}, "notes_on_the_results": {"notes": ["Aligned by the mean electrostatic potential, HSE06's valence-band top lies 0.44 eV below r²SCAN+rVV10's, and its conduction-band bottom 0.33 eV above r²SCAN+rVV10's, whose gap is 2.48 eV with the supercell's settings. These values leave out spin–orbit coupling, which hardly changes the ground state's gap. Unless it is said below, a deep level stays put while those edges move, so its depth changes by that edge's shift.", "The level (+1/−1) takes more than one electron at once (negative U), and there the charge 0 lies 0.35 eV higher with its hole self-trapped (and its self-interaction taken out).", "At a charge of +1, its 5 nearest Ba (at first 3.52 to 3.88 Å away) move about 0.1 Å outwards, and its 5 nearest S (at first 3.55 to 4.30 Å away) move about 0.15 Å inwards. At a charge of −1, one S atom nearby moves 3.5 Å, into the empty site, and then has 4 Ba at 3.11 to 3.32 Å.", "By these energies the crystal can't form from I₂ at 1000 K and 1 bar (−1.06 eV for I), so the growth that needs the least of that gas is taken, whether or not it is the best.", "The following capture's numbers are only for information, and aren't settled, since one of its two states is never stable. At a charge of 0 the defect can capture an electron from the conduction-band bottom, which frees 2.45 eV. The atoms then move, by 7.2 amu^½ Å in mass-weighted distance, and give 0.52 eV to phonons, so the emission peaks at 1.93 eV. Of that relaxation, 0.17 eV is the correction for the cell's size, mostly for the ions' polarisation beyond it. The motion and its forces are only those within the cell. By the forces that set off that motion, the phonons' mean energy is 39 meV, and so the Huang–Rhys factor is 13. That makes the band 0.34 eV wide at half its height in the cold, and 0.42 eV at 300 K. The two states' parabolas cross 1.8 eV up, which is the classical barrier to capture without light. Any error in HSE06's gap passes into these energies. This capture is at the level (0/−1), 0.80 eV above the valence-band top and 2.45 eV below the conduction-band bottom. That isn't among the levels above, since the state at a charge of 0 misses being stable by 0.35 eV where it comes nearest. In that state the hole traps itself. It is shared by two S that were already bonded, and hold 42% and 40% of its orbital. Their bond shortens from 2.09 to 2.00 Å. The first S's 4 bonds to Ba, of 3.13 to 3.51 Å, lengthen by between 0.06 and 0.16 Å. Farther out, one S at 3.89 Å moves most, by 0.49 Å.", "With the Fermi level at the valence-band top, the formation energy is 1.86 eV at a charge of 0. By these runs that charge is never stable.", "With the Fermi level less than 0.58 eV below the conduction-band bottom its energy is below zero, so it would form until it had pushed the Fermi level back.", "At a charge of −1 it has in effect become S on I's site beside a vacancy of S. No barrier to that change was calculated, so a plain vacancy may persist, with other levels. Only the nearest neighbours are listed, so longer bonds may be left out. HSE06 often makes so wide a gap too narrow, by a few tenths of an eV or, in the widest, by over 2 eV, so levels may lie further from one edge or both than is given, and one just inside the true gap may be missed. The edges' error also passes into the formation energies of charged states, and of those with a shallow or localised carrier."]}, "run_times": {"this_property": ["Our DFT code, r²SCAN single point (18 atoms, 18 k-points): 14 s on 4 vCPUs (AMD EPYC).", "Our DFT code, r²SCAN single point (18 atoms, 72 k-points): 11 s on 16 vCPUs (AMD EPYC).", "Our DFT code, r²SCAN single point with band energies, 3 runs (18 atoms, 18 k-points): from 10 s (bands at 17 k-points) to 17 s (bands at 68 k-points) on 16 vCPUs (AMD EPYC), summing to 41 s.", "Our DFT code, HSE06 single point with band energies (18 atoms, 18 k-points, bands at 2 k-points): 2.5 min on 32 vCPUs (AMD EPYC).", "Our DFT code, r²SCAN single point with band energies (18 atoms, 36 k-points, bands at 4 k-points): 23 s on 4 vCPUs (AMD EPYC).", "Our DFT code, r²SCAN DFPT Γ-point phonons, permittivity and Born charges with their ground state (18 atoms, 30 k-points, further k-points of its own for the field's response): 71 s on 16 vCPUs (AMD EPYC).", "pydefect, finite-size charge corrections, 22 runs: 2 to 5 s each on 4 vCPUs (AMD EPYC), summing to 71 s.", "Its runs, timed or not, include those on the perfect crystal, and any on an element, but not those behind its hull of competing phases."]}}